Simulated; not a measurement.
{"title": "A matched pair for the selective deposition of Mo: MoO₂Cl₂, with EtOH as the inhibitor, on TiN(100) and on Al₂O₃", "precursor": "MoO₂Cl₂ [dichlorodioxomolybdenum]", "inhibitor": "EtOH [ethanol]", "co-reactant": "H₂ [hydrogen]", "series": ["Selective deposition: each precursor, after EtOH [ethanol], on two surfaces. The first is bare TiN(100), and the second is amorphous Al₂O₃ with 7.2 OH per nm²", "Selective deposition: MoO₂Cl₂ [dichlorodioxomolybdenum], after each inhibitor, on two surfaces. The first is bare TiN(100), and the second is amorphous Al₂O₃ with 7.2 OH per nm²"], "method": "Plane-wave PAW DFT, on periodic slabs. Learned potentials quenched any glass and proposed the poses and paths, and r²SCAN+rVV10 refined the lowest, so it gives the structures, bond lengths and charges. The other functionals' energies are single points on those structures, with hybrids only where the slab has a gap. A lower pose or path may exist, and only a few sorts of first reaction were searched. On a layer those were up to three sorts at what is left of the surface, and one attack on the inhibitor.", "known_errors": "Such calculations failed our test of whether they predict a measured selectivity. A kinetic rule, which we fixed beforehand, turned their energies into a call of growth on one surface, on the other, or with no selectivity. It was right for 22 of 50 published cases (44%), where always saying “no selectivity” is right for 25. Of the 25 selective cases it got 6 and had 3 backwards, and it called 9 of the other 25 selective. Where all the functionals agreed it was right for 19 of 38. On 24 further cases it got 11, as does that same guess. This tests the slabs, the energies and that rule together, and says nothing of any one energy's accuracy. The simpler comparisons of rates that are given here weren't tested themselves, and neither they nor the methods' agreement should be read as a forecast of whether or where a film grows. Each surface is one small, ideal patch, which is taken to stay as it is. A rate is that of the most reactive site that was found, however scarce, so a face with few such sites can seem as reactive as one with many. Steps, grain boundaries, dirt, later reactions, the precursor's decomposition in the gas and the growth of nuclei are left out, so a ratio of first steps' rates isn't a film's selectivity. This method's transition states missed our check against measurements: r²SCAN+rVV10 put 18 of 19, mostly of small molecules on silicon and metals, lower against the gas than experiments do, and was off by 0.38 eV on average (76% of their mean size, or 3.7 decades in a rate at 250 °C), and rev-vdW-DF2 by 0.30 eV (59%). A second check judged r²SCAN+rVV10's mean errors by pass marks that we fixed beforehand. Its measurements are mostly of small molecules, and its desorptions mostly of weakly bound ones, near 200 K. The 55 free-energy barriers to desorption from metals were 22% off, mostly too high, which passes, but is no better than guessing one value for all (rev-vdW-DF2 was 30% off, mostly too low, and misses). Without Au and Ag r²SCAN+rVV10's error is 32%, which would miss. The 31 on bare oxides and graphite were 18% off, which passes (rev-vdW-DF2 was 29% off, and misses). The 20 prefactors of desorption were 1.5 decades off, mostly too high, which only just passes, but is no better than guessing one value for all. The 16 free-energy barriers to a first reaction on metals were 26% off, mostly too low, which misses (rev-vdW-DF2 was 26% off, mostly too low, and misses). The 14 free-energy barriers to a layer's decomposition on metals were 51% off, mostly too high, which misses, and is no better than guessing one value for all (rev-vdW-DF2 was 50% off, and misses). The worst was four times too high, in a perfect layer that left its fragments no free site, and 3 more layers gave no value. The 10 chances that a precursor reacts at a collision were 4.2 decades off, too high in 8, which misses, and is no better than guessing one value for all (rev-vdW-DF2 was 4.0 decades off, too high in 8, and misses). About half of those references are our estimates from the dose that saturates a face, whereas the calculation is for its best site. The 12 chances that H₂ or CH₄ reacts at a collision with a metal were 1.6 decades off, too high in 12, which passes (rev-vdW-DF2 was 1.0 decades off, too high in 10, and passes). The 43 full layers' densities were 27% off, which misses. On metals the outcome was right for 42 of 43 molecules that react on heating, and 18 of 27 that leave whole, which misses. Another 5 of its slowest cases hadn't ended. No rate was checked for a precursor of Mo, Ru or Hf, on a native oxide, or for any precursor on a layer. The Al₂O₃ slab isn't in its lowest form. The values here count from the slab as it was prepared, unless they say otherwise.", "definitions": "Energies are electronic ones, in eV, with no zero-point term. A binding energy, a top and a reaction energy count from the surface and the molecule apart, and are negative where they lie lower. A reaction's top is its highest saddle, or what stands in for one, and its products may lie higher still. Its barrier is that top above the whole molecule's bound state, as it's given. No barrier was searched between that state and the gas or a path's start, so the desorption barrier is taken as the binding's size. A reaction's values are those of the site where its path was followed, and its product may lie lower at another. A table of the fastest reaction's rates takes each method's own fastest at each temperature. But on a layer each reaction's way in from the gas was followed too, and gives the top where it's the harder step. A layer's loss counts from the intact layer, with any co-reactant apart. It's that of one of the better-held molecules, so a weaker one may go sooner, and the last ones later. A method that has no value for it is given r²SCAN+rVV10's in the fates. Those and the uptakes are a freshly dosed layer's, before any co-reactant. A star marks what is bound to the surface, and ·H a molecule or ligand that has taken up a hydrogen.", "rates": {"about": "Rates are by transition-state theory, from each named method's energies on r²SCAN+rVV10's structures, with a value for each temperature. The spread is the range of the methods' logarithms. rev-vdW-DF2 and optB88-vdW are close kin, so their agreement shows little. Gases are ideal, with their translation, rigid rotation, symmetry number and spin. Calculated vibrations are r²SCAN+rVV10's harmonic ones, of the whole molecule and of the surface's light atoms that it engages. A small imaginary one counts as real, and any under 50 cm⁻¹ is raised to that. Estimated vibrations come from a rule of ours, which turns a gas's rigid motions into soft vibrations and is fitted to calculated ones, so their prefactors are only typical ones. On 919 calculated states, most of them outside that fit, it misses the free energy's thermal part by 12% on average (about 13-fold in a rate at 280 °C), and by far more with bulky ligands, so it's shifted to match a like calculated state where there is one. Every site is taken to cover 0.2 nm², to match the calculated one, to ignore its neighbours and to trap each molecule that strikes it while it's empty. Desorption follows from that by detailed balance. “At once” marks a constant over kT/h, about 10¹³ s⁻¹, where this theory fails and no spread is given. A reaction's rate is how fast an unreacted site is converted for good, if that were its only reaction. A product can fall back until its by-product leaves, or until a further step uses it up, which is assumed to take a second. Only the time that a site spends unreacted is counted, so a rate can exceed that step's. A layer's group that leaves as a molecule counts as lost only once it's in the gas. An H atom that splits off an arriving molecule on a metal is assumed not to return. The rate includes the wait for a molecule, so it can't exceed the collisions, and methods that all reach that limit may still differ on the barrier. Tunnelling, other conformers and a weakly bound molecule's free gliding are left out, so the spread isn't the whole error. These are single steps on an ideal face, and not rates of growth.", "celsius": [250, 400, 550], "pressures_Pa": {"precursor": 10, "inhibitor": 100, "co-reactant": 100}}, "surfaces": {"TiN(100)": {"is": "bare TiN(100)", "work_function_eV": {"r²SCAN+rVV10": 2.79}}, "Al₂O₃": {"is": "amorphous Al₂O₃ with 7.2 OH per nm²", "note": "This is one patch of 1.1 nm² of one glass, whose sites differ from each other and from other patches'.", "slab's_band_edges_from_the_vacuum_eV": {"r²SCAN+rVV10": {"highest_filled": -6.72, "lowest_empty": -2.14}, "HSE06-D3(BJ)": {"highest_filled": -7.6, "lowest_empty": -1.92}}}}, "precursor_on_the_clean_surfaces": {"TiN(100)": {"cell": "1.16 nm², 104 atoms before the gas, 3×3 k-points and 540 eV", "whole_molecule": {"held_by": "2 bonds between its O and the face's Ti, 1 bond between its Mo and the face's N and 2 bonds between its Cl and the face's Ti", "shortest_distances_Å": {"its O to the face's Ti": 1.91, "its Mo to the face's N": 2.03, "its Cl to the face's Ti": 2.45}, "its_most_stretched_bond": "Mo–Cl, by 13%", "bader_charge_of_the_bound_molecule_e": -1.6, "binding_energy_eV": {"r²SCAN+rVV10": -4.87, "rev-vdW-DF2": -4.16, "optB88-vdW": -4.36, "spread": "0.71 eV (15%)"}, "vibrations": "calculated", "desorption": {"log10_prefactor_per_second_at_400_C": 18.5, "log10_rate_constant_per_second": {"r²SCAN+rVV10": [-27.1, -16.9, -10.5], "rev-vdW-DF2": [-20.3, -11.6, -6.1], "optB88-vdW": [-22.2, -13.1, -7.4], "spread": [6.8, 4.4]}}}, "fastest_reaction_by_r²SCAN+rVV10_at_400_C": {"equation": "MoO₂Cl₂ → MoO₂Cl* + Cl*", "doubts": ["Some of these results are doubtful; see the notes after them."], "sort": "scission of its Mo–Cl bond", "lengths_at_its_top_Å": {"Mo–Cl, parting": 4.0}, "bader_charge_of_the_gas's_atoms_at_its_end_e": -1.69, "barrier_eV": {"r²SCAN+rVV10": 0.91, "rev-vdW-DF2": 0.9, "optB88-vdW": 0.88, "spread": "0.03 eV (3%)"}, "top_eV": {"r²SCAN+rVV10": -3.95, "rev-vdW-DF2": -3.25, "optB88-vdW": -3.48, "spread": "0.70 eV (18%)"}, "reaction_energy_eV": {"r²SCAN+rVV10": -4.26, "rev-vdW-DF2": -3.53, "optB88-vdW": -3.77, "spread": "0.73 eV (17%)"}, "vibrations": "calculated", "log10_prefactor_per_second_at_400_C": 12.6, "notes_on_the_results": {"doubts": ["By r²SCAN+rVV10 at 400 °C its product mostly falls back, so its rate rests on the assumed further step, and would be higher if that is quicker."]}}, "log10_rate_of_the_fastest_reaction_per_site_per_second": {"r²SCAN+rVV10": [-4.0, -3.2], "rev-vdW-DF2": [-3.3], "optB88-vdW": [-5.2, -3.9, -3.1]}}, "Al₂O₃": "It isn't given here."}, "inhibitor_on_the_clean_surfaces": {"TiN(100)": {"cell": "1.16 nm², 104 atoms before the gas, 3×3 k-points and 540 eV", "whole_molecule": {"held_by": "1 bond between its O and the face's Ti and 1 hydrogen bond between its H and the face's N", "shortest_distances_Å": {"its O to the face's Ti": 2.28, "its H to the face's N": 2.18}, "bader_charge_of_the_bound_molecule_e": -0.03, "binding_energy_eV": {"r²SCAN+rVV10": -0.9, "rev-vdW-DF2": -0.77, "optB88-vdW": -0.86, "spread": "0.13 eV (14%)"}, "vibrations": "calculated", "desorption": {"log10_prefactor_per_second_at_400_C": 16.4, "log10_rate_constant_per_second": {"r²SCAN+rVV10": [9.0, 10.7, 11.7], "rev-vdW-DF2": [10.2, 11.6, 12.5], "optB88-vdW": [9.4, 11.0, 11.9], "spread": [1.2, 0.9, 0.8]}}}, "fastest_reaction_by_r²SCAN+rVV10_at_400_C": {"equation": "EtOH → OEt* + H*, by O–H scission, with the H going to the face's N", "doubts": ["Some of these results are doubtful; see the notes after them."], "sort": "scission of its O–H bond at the face's N", "lengths_at_its_top_Å": {"O–H, parting": 1.27, "H–N, forming": 1.26}, "bader_charge_of_the_gas's_atoms_at_its_end_e": -0.27, "barrier_eV": {"r²SCAN+rVV10": 0.35, "rev-vdW-DF2": 0.37, "optB88-vdW": 0.4, "spread": "0.05 eV (14%)"}, "top_eV": {"r²SCAN+rVV10": -0.55, "rev-vdW-DF2": -0.4, "optB88-vdW": -0.46, "spread": "0.15 eV (27%)"}, "reaction_energy_eV": {"r²SCAN+rVV10": -0.86, "rev-vdW-DF2": -0.66, "optB88-vdW": -0.77, "spread": "0.20 eV (23%)"}, "vibrations": "calculated", "log10_prefactor_per_second_at_400_C": 12.7, "notes_on_the_results": {"doubts": ["By r²SCAN+rVV10 at 400 °C its H could return within a second, so its rate holds only if that H is carried off."]}}, "other_reactions": [{"equation": "EtOH → C₂H₅O* + H*, by C–H scission, with the H going to the face's N", "r²SCAN+rVV10": {"top_eV": 0.33, "reaction_energy_eV": 0.15}, "notes_on_the_results": {"doubts": ["At 400 °C its product mostly falls back."]}}, {"equation": "EtOH → C₂H₅O* + H*, by C–H scission, on the face's metal atoms", "r²SCAN+rVV10": {"top_eV": 0.86, "reaction_energy_eV": -0.38}}]}, "Al₂O₃": {"cell": "1.11 nm², 111 atoms before the gas, 1×1 k-points and 540 eV", "whole_molecule": {"held_by": "1 bond between its O and the face's Al", "shortest_distances_Å": {"its O to the face's Al": 1.98}, "bader_charge_of_the_bound_molecule_e": 0.0, "binding_energy_eV": {"r²SCAN+rVV10": -1.18, "rev-vdW-DF2": -1.04, "optB88-vdW": -1.17, "HSE06-D3(BJ)": -1.09, "ωB97M-V": -1.19, "spread": "0.15 eV (13%)"}, "vibrations": "calculated", "desorption": {"log10_prefactor_per_second_at_400_C": 17.0, "log10_rate_constant_per_second": {"r²SCAN+rVV10": [7.1, 9.3, 10.7], "rev-vdW-DF2": [8.5, 10.4, 11.6], "optB88-vdW": [7.2, 9.4, 10.7], "HSE06-D3(BJ)": [7.9, 10.0, 11.2], "ωB97M-V": [6.9, 9.2, 10.6], "spread": [1.6, 1.2, 1.0]}}}, "fastest_reaction_by_r²SCAN+rVV10_at_400_C": {"equation": "OH* + EtOH → OEt* + H₂O", "sort": "condensation of its O–H with the face's O–H group", "lengths_at_its_top_Å": {"O–H, parting": 1.15, "H–O, forming": 1.29, "Al–O, forming": 1.87}, "barrier_eV": {"r²SCAN+rVV10": 0.96, "rev-vdW-DF2": 0.92, "optB88-vdW": 0.92, "HSE06-D3(BJ)": 0.95, "ωB97M-V": 1.06, "spread": "0.14 eV (15%)"}, "top_eV": {"r²SCAN+rVV10": -0.21, "rev-vdW-DF2": -0.12, "optB88-vdW": -0.25, "HSE06-D3(BJ)": -0.14, "ωB97M-V": -0.13, "spread": "0.13 eV (62%)"}, "desorption_barrier_of_the_by_product_eV": {"r²SCAN+rVV10": 0.51, "rev-vdW-DF2": 0.41, "optB88-vdW": 0.46, "HSE06-D3(BJ)": 0.42, "ωB97M-V": 0.49, "spread": "0.10 eV (20%)"}, "vibrations": "calculated", "log10_prefactor_per_second_at_400_C": 12.7}, "other_reactions": [{"equation": "EtOH → OEt* + H*, by O–H scission", "doubts": ["Some of these results are doubtful; see the notes after them."], "r²SCAN+rVV10": {"top_eV": -0.61, "reaction_energy_eV": -0.61}, "notes_on_the_results": {"doubts": ["At 400 °C its product mostly falls back.", "Its product is only a shoulder just past the saddle, and no settled form of it was found."]}}]}}, "inhibitor_layers": {"TiN(100)": {"form": "a layer of C₂H₅O from EtOH, held by O–Ti bonds (EtOH → C₂H₅O* + ½ H₂)", "molecules_in_the_cell": 12, "molecules_per_nm2": 6.7, "bonds_to_the_face": {"O–Ti": {"for_each_molecule": 1.0, "mean_Å": 1.82}}, "share_of_the_face_hidden_from_above": 0.98, "widest_opening_from_above_Å": 0.5, "widest_opening_with_one_missing_Å": 2.6, "energy_of_adding_the_first_eV": {"r²SCAN+rVV10": -1.43, "rev-vdW-DF2": -1.22, "optB88-vdW": -1.38, "spread": "0.21 eV (15%)"}, "loss_by_heat": {"equation": "C₂H₅O* → C₂H₅* + O*", "doubts": ["Some of these results are doubtful; see the notes after them."], "top_eV": {"r²SCAN+rVV10": 1.98, "rev-vdW-DF2": 2.0, "optB88-vdW": 1.9, "spread": "0.10 eV (5%)"}, "reaction_energy_eV": {"r²SCAN+rVV10": 0.72, "rev-vdW-DF2": 0.97, "optB88-vdW": 0.84, "spread": "0.25 eV (35%)"}, "vibrations": "calculated and estimated", "log10_rate_of_crossing_its_top_per_molecule_per_second": {"r²SCAN+rVV10": [-0.5, 2.1], "rev-vdW-DF2": [-4.8, -0.7, 2.0], "optB88-vdW": [-3.9, 0.1, 2.6]}, "notes_on_the_results": {"doubts": ["By r²SCAN+rVV10 at 400 °C its product mostly falls back, so its rate of crossing is an upper limit on its decomposing by this path.", "In C₂H₅O* → C₂H₅* + O* nothing was followed to the gas. Its products lie where the path ended, which may be far above their lowest places. So the molecule may decompose nearly as fast as it crosses that top."]}}, "loss_by_H₂": {"equation": "C₂H₅O* + H₂ → EtOH + H*", "top_eV": {"r²SCAN+rVV10": 0.44, "rev-vdW-DF2": 0.51, "optB88-vdW": 0.56, "spread": "0.12 eV (27%)"}, "note": "In r²SCAN+rVV10 its top is crossed far faster than this, and the rate is set by the escape of what leaves.", "reaction_energy_with_the_by_product_adsorbed_eV": {"r²SCAN+rVV10": 0.4, "rev-vdW-DF2": 0.48, "optB88-vdW": 0.53, "spread": "0.13 eV (32%)"}, "reaction_energy_with_the_by_product_in_the_gas_eV": {"r²SCAN+rVV10": 2.13, "rev-vdW-DF2": 2.01, "optB88-vdW": 2.23, "spread": "0.22 eV (10%)"}, "vibrations": "calculated", "log10_rate_per_molecule_per_second": {"rev-vdW-DF2": [-11.3, -6.9], "optB88-vdW": [-13.4, -8.6]}}}, "Al₂O₃": {"form": "a layer of C₂H₅O from EtOH, held by O–Al bonds, in place of some of the face's OH (EtOH + OH* → C₂H₅O* + H₂O)", "molecules_in_the_cell": 6, "molecules_per_nm2": 5.4, "bonds_to_the_face": {"O–Al": {"for_each_molecule": 1.5, "mean_Å": 1.82}}, "hydrogen_bonds": {"the face's O–H to its O": {"for_each_molecule": 0.3, "mean_Å": 2.09}}, "share_of_the_face_hidden_from_above": 0.85, "widest_opening_from_above_Å": 1.3, "widest_opening_with_one_missing_Å": 3.6, "face's_protons_left_in_the_cell": {"O–H": 2}, "energy_of_adding_the_first_eV": {"r²SCAN+rVV10": -0.21, "rev-vdW-DF2": -0.22, "optB88-vdW": -0.29, "HSE06-D3(BJ)": -0.25, "ωB97M-V": -0.25, "spread": "0.08 eV (38%)"}, "loss_by_heat": {"equation": "C₂H₅O* + H* → EtOH", "doubts": ["Some of these results are doubtful; see the notes after them."], "top_eV": {"r²SCAN+rVV10": 0.31, "rev-vdW-DF2": 0.24, "optB88-vdW": 0.26, "HSE06-D3(BJ)": 0.34, "ωB97M-V": 0.38, "spread": "0.14 eV (45%)"}, "reaction_energy_with_the_by_product_in_the_gas_eV": {"r²SCAN+rVV10": 0.92, "rev-vdW-DF2": 0.75, "optB88-vdW": 0.88, "HSE06-D3(BJ)": 0.94, "ωB97M-V": 0.9, "spread": "0.19 eV (21%)"}, "vibrations": "calculated", "log10_rate_per_molecule_per_second": {"r²SCAN+rVV10": [9.1, 10.7, 11.3], "rev-vdW-DF2": [10.6, 11.5, 11.8], "optB88-vdW": [9.3, 10.9, 11.5], "HSE06-D3(BJ)": [9.0, 10.5, 11.2], "ωB97M-V": [9.1, 10.4, 11.0], "spread": [1.6, 1.1, 0.8]}, "notes_on_the_results": {"doubts": ["The step C₂H₅O* + H* → EtOH uses up a cell's 2 remaining acidic H, so by itself it can take at most 2 of its 6 molecules, and only thins the layer.", "The layer is crowded, in that its weakest molecule gains 0.3 eV less than a lone one in r²SCAN+rVV10. Any one molecule's loss can relieve that, so a fast loss may only thin the layer."]}}, "loss_by_H₂": {"equation": "C₂H₅O* + H₂ → EtOH + H*", "doubts": ["Some of these results are doubtful; see the notes after them."], "top_eV": {"r²SCAN+rVV10": 1.39, "rev-vdW-DF2": 1.37, "optB88-vdW": 1.42, "HSE06-D3(BJ)": 1.42, "ωB97M-V": 1.57, "spread": "0.20 eV (14%)"}, "reaction_energy_with_the_by_product_in_the_gas_eV": {"r²SCAN+rVV10": 2.09, "rev-vdW-DF2": 1.94, "optB88-vdW": 2.14, "HSE06-D3(BJ)": 1.91, "ωB97M-V": 2.12, "spread": "0.23 eV (11%)"}, "vibrations": "calculated", "log10_rate_per_molecule_per_second": {"r²SCAN+rVV10": [-12.0, -7.7], "rev-vdW-DF2": [-10.7, -7.3], "optB88-vdW": [-12.4, -8.0, -5.7], "HSE06-D3(BJ)": [-10.9, -7.7, -5.6], "ωB97M-V": [-12.5, -8.8, -6.6]}, "notes_on_the_results": {"doubts": ["The layer is crowded, in that its weakest molecule gains 0.3 eV less than a lone one in r²SCAN+rVV10. Any one molecule's loss can relieve that, so a fast loss may only thin the layer."]}}}}, "precursor_on_a_full_layer": {"TiN(100)": {"note": "These take the layer as given, though r²SCAN+rVV10 doesn't show it to stay at 550 °C.", "cell": "1.78 nm², with 256 atoms in the slab and its layer, 2×2 k-points and a cutoff of 540 eV", "doubts": ["Some of these results are doubtful; see the notes after them."], "not_searched": ["The products of scission of its Mo–Cl bond didn't keep their bonds as DFT relaxed them."], "whole_molecule": {"held_by": "the charge that it has traded with the surface, with no bond or hydrogen bond, going by distances", "shortest_distances_Å": {"its Cl to an inhibitor's H": 2.78}, "height_of_its_Mo_above_the_undisturbed_layer's_highest_heavy_atom_Å": 2.6, "bader_charge_of_the_bound_molecule_e": -0.43, "binding_energy_eV": {"r²SCAN+rVV10": -0.67, "rev-vdW-DF2": -0.56, "optB88-vdW": -0.74, "spread": "0.18 eV (27%)"}, "vibrations": "estimated", "desorption": {"log10_prefactor_per_second_at_400_C": 16.4, "log10_rate_constant_per_second": {"r²SCAN+rVV10": [11.3, 12.5, 13.2], "rev-vdW-DF2": [12.4, "at once", "at once"], "optB88-vdW": [10.7, 12.0, 12.8], "spread": [1.7, null, null]}}}, "fastest_reaction_by_r²SCAN+rVV10_at_400_C": {"equation": "[C₂H₅O]* + MoO₂Cl₂ → Cl* + [C₂H₅O]MoO₂Cl, where the inhibitor's group is in square brackets", "doubts": ["Some of these results are doubtful; see the notes after them."], "sort": "an attack at the O that anchors the inhibitor, with a ligand going to the face's Ti", "lengths_at_its_top_Å": {"Mo–Cl, parting": 2.46, "Mo–O, forming": 3.02, "Cl–Ti, forming": 2.59}, "barrier_eV": {"r²SCAN+rVV10": 1.36, "rev-vdW-DF2": 1.77, "optB88-vdW": 1.72, "spread": "0.41 eV (30%)"}, "top_eV": {"r²SCAN+rVV10": 0.69, "rev-vdW-DF2": 1.21, "optB88-vdW": 0.98, "spread": "0.52 eV (75%)"}, "reaction_energy_with_the_by_product_in_the_gas_eV": {"r²SCAN+rVV10": -0.17, "rev-vdW-DF2": -0.25, "optB88-vdW": -0.17, "spread": "0.08 eV (47%)"}, "vibrations": "estimated", "log10_prefactor_per_second_at_400_C": 10.5, "notes_on_the_results": {"doubts": ["The surface without what leaves was built afresh from the undisturbed layer, which gave a lower form than the search's own. No path to that form was searched.", "In that form its ligand is on a like atom near the one that its path reached."]}}, "log10_rate_of_the_fastest_reaction_per_site_per_second": {"r²SCAN+rVV10": [-9.5, -7.9, -6.8], "rev-vdW-DF2": [-14.5, -11.7, -9.9], "optB88-vdW": [-12.3, -10.0, -8.5], "spread": [5.0, 3.8, 3.1]}, "notes_on_the_results": {"doubts": ["The bound precursor is partly or wholly an ion, with no bond to the face or the layer. Such ions repel, so this binding holds only for about one to a cell, and doesn't show that they would fill the sites. No hybrid checked that transfer of charge, which semilocal functionals tend to overstate."]}}, "Al₂O₃": {"note": "These take the layer as given, though r²SCAN+rVV10 doesn't show it to stay at 250 or 400 or 550 °C.", "cell": "1.11 nm², with 147 atoms in the slab and its layer, 1×1 k-points and a cutoff of 540 eV", "whole_molecule": {"held_by": "bonding of its Mo to an inhibitor's O and hydrogen bonding of its Cl to the face's H", "shortest_distances_Å": {"its Cl to the face's H": 2.04, "its Mo to an inhibitor's O": 2.04}, "height_of_its_Mo_above_the_undisturbed_layer's_highest_heavy_atom_Å": -1.5, "bader_charge_of_the_bound_molecule_e": -0.2, "binding_energy_eV": {"r²SCAN+rVV10": -0.9, "rev-vdW-DF2": -0.65, "optB88-vdW": -0.91, "HSE06-D3(BJ)": -0.94, "ωB97M-V": -0.99, "spread": "0.34 eV (38%)"}, "vibrations": "estimated", "desorption": {"log10_prefactor_per_second_at_400_C": 18.2, "log10_rate_constant_per_second": {"r²SCAN+rVV10": [9.6, 11.6, 12.7], "rev-vdW-DF2": [12.0, "at once", "at once"], "optB88-vdW": [9.5, 11.4, 12.7], "HSE06-D3(BJ)": [9.2, 11.2, 12.5], "ωB97M-V": [8.8, 10.9, 12.2], "spread": [3.2, null, null]}}}, "log10_rate_of_the_fastest_reaction_per_site_per_second": {"r²SCAN+rVV10": [3.4, 2.4, 1.8], "rev-vdW-DF2": [2.7, 1.8, 1.3], "optB88-vdW": [4.1, 3.4, 2.7], "HSE06-D3(BJ)": [4.1, 3.3], "ωB97M-V": [3.1, 1.6]}, "other_reactions": [{"equation": "O–H* + MoO₂Cl₂ → O–MoO₂Cl* + HCl", "r²SCAN+rVV10": {"top_eV": -0.38, "reaction_energy_with_the_by_product_in_the_gas_eV": -0.62}}]}}, "precursor_on_a_layer_with_one_molecule_missing": {"TiN(100)": {"note": "These take the layer as given, though r²SCAN+rVV10 doesn't show it to stay at 550 °C.", "cell": "1.78 nm², with 248 atoms in the slab and its layer, 2×2 k-points and a cutoff of 540 eV", "not_searched": ["The products of scission of its Mo–Cl bond didn't keep their bonds as DFT relaxed them."], "whole_molecule": {"held_by": "bonding of its O to the face's Ti, bonding of its Mo to the face's N, bonding of its Cl to the face's Ti and bonding of its Mo to an inhibitor's O", "shortest_distances_Å": {"its Mo to the face's N": 2.08, "its O to the face's Ti": 1.85}, "height_of_its_Mo_above_the_undisturbed_layer's_highest_heavy_atom_Å": -2.4, "bader_charge_of_the_bound_molecule_e": -1.26, "binding_energy_eV": {"r²SCAN+rVV10": -4.07, "rev-vdW-DF2": -3.37, "optB88-vdW": -3.64, "spread": "0.70 eV (17%)"}, "vibrations": "estimated", "desorption": {"log10_prefactor_per_second_at_400_C": 19.1, "log10_rate_constant_per_second": {"r²SCAN+rVV10": [-19.5, -10.9, -5.4], "rev-vdW-DF2": [-12.7, -5.6, -1.1], "optB88-vdW": [-15.3, -7.6, -2.8], "spread": [6.8, 4.3]}}}, "fastest_reaction_by_r²SCAN+rVV10_at_400_C": {"equation": "[C₂H₅O]* + MoO₂Cl₂ → Cl* + [C₂H₅O]MoO₂Cl, where the inhibitor's group is in square brackets", "doubts": ["Some of these results are doubtful; see the notes after them."], "sort": "an attack at the O that anchors the inhibitor, with a ligand going to the face's Ti", "reaction_energy_with_the_by_product_in_the_gas_eV": {"r²SCAN+rVV10": -0.08, "rev-vdW-DF2": -0.13, "optB88-vdW": -0.05, "spread": "0.08 eV"}, "vibrations": "estimated", "notes_on_the_results": {"doubts": ["Its energy rises all the way to its products, with no transition state.", "The surface without what leaves was built afresh from the undisturbed layer, which gave a lower form than the search's own. No path to that form was searched.", "In that form its ligand is on a like atom near the one that its path reached."]}}, "log10_rate_of_the_fastest_reaction_per_site_per_second": {"r²SCAN+rVV10": [-17.5, -9.1, -3.7], "rev-vdW-DF2": [-10.2, -3.4, 0.9], "optB88-vdW": [-13.6, -6.0, -1.2], "spread": [7.3, 5.7, 4.6]}}, "Al₂O₃": {"note": "These take the layer as given, though r²SCAN+rVV10 doesn't show it to stay at 250 or 400 or 550 °C.", "cell": "1.11 nm², with 141 atoms in the slab and its layer, 1×1 k-points and a cutoff of 540 eV", "whole_molecule": {"held_by": "bonding of its O to the face's Al", "shortest_distances_Å": {"its O to the face's Al": 2.03}, "height_of_its_Mo_above_the_undisturbed_layer's_highest_heavy_atom_Å": -0.2, "bader_charge_of_the_bound_molecule_e": -0.16, "binding_energy_eV": {"r²SCAN+rVV10": -0.95, "rev-vdW-DF2": -0.82, "optB88-vdW": -1.03, "HSE06-D3(BJ)": -0.94, "spread": "0.21 eV (22%)"}, "vibrations": "estimated", "desorption": {"log10_prefactor_per_second_at_400_C": 18.4, "log10_rate_constant_per_second": {"r²SCAN+rVV10": [9.3, 11.3, 12.6], "rev-vdW-DF2": [10.5, 12.3, "at once"], "optB88-vdW": [8.5, 10.7, 12.1], "HSE06-D3(BJ)": [9.3, 11.4, 12.6], "spread": [2.0, 1.6, null]}}}, "fastest_reaction_by_r²SCAN+rVV10_at_400_C": {"equation": "[C₂H₅O]* + MoO₂Cl₂ → Cl* + [C₂H₅O]MoO₂Cl, where the inhibitor's group is in square brackets", "sort": "an attack at the O that anchors the inhibitor, with a ligand going to the face's Al", "lengths_at_its_top_Å": {"Mo–Cl, parting": 2.61, "Mo–O, forming": 1.94, "Cl–Al, forming": 2.43}, "barrier_eV": {"r²SCAN+rVV10": 0.42, "rev-vdW-DF2": 0.39, "optB88-vdW": 0.4, "HSE06-D3(BJ)": 0.32, "spread": "0.10 eV (24%)"}, "top_eV": {"r²SCAN+rVV10": -0.53, "rev-vdW-DF2": -0.43, "optB88-vdW": -0.63, "HSE06-D3(BJ)": -0.63, "spread": "0.20 eV (38%)"}, "reaction_energy_with_the_by_product_in_the_gas_eV": {"r²SCAN+rVV10": -0.34, "rev-vdW-DF2": -0.35, "optB88-vdW": -0.28, "HSE06-D3(BJ)": -0.39, "spread": "0.11 eV (32%)"}, "desorption_barrier_of_the_by_product_eV": {"r²SCAN+rVV10": 0.48, "rev-vdW-DF2": 0.4, "optB88-vdW": 0.62, "HSE06-D3(BJ)": 0.57, "spread": "0.22 eV (46%)"}, "vibrations": "calculated and estimated", "log10_prefactor_per_second_at_400_C": 13.4}, "log10_rate_of_the_fastest_reaction_per_site_per_second": {"r²SCAN+rVV10": [2.1, 1.5], "rev-vdW-DF2": [2.0, 1.3, 0.9], "optB88-vdW": [3.8, 2.8, 2.1], "HSE06-D3(BJ)": [3.8, 2.8, 2.1]}, "other_reactions": [{"equation": "O–H* + MoO₂Cl₂ → O–MoO₂Cl* + HCl", "r²SCAN+rVV10": {"top_eV": -0.41, "reaction_energy_with_the_by_product_in_the_gas_eV": -0.35}}]}}, "comparison": {"about": "These are calculated steps on ideal slabs, and no forecast of whether or where a film grows, even where the methods agree. A rule that we built on such steps called 22 of 50 published cases of selective deposition rightly (44%), where always saying “no selectivity” gets 25. What follows comes from the same states as the rates above. The precursor's uptake is how often an empty site gains it for at least a second. Where the bound molecule stays that long, every collision is assumed to count, less any that a calculated saddle before that state turns back. Otherwise it's the collisions times the chance of its likeliest reaction that leaves its central atom there. It has a range where a product can fall back or carry that atom off, or where the whole molecule, if it ignored its neighbours, would fill most sites but leaves within a second, as the further step that uses that state up takes a second or no time. Where r²SCAN+rVV10 has a by-product leave within that second, its calculated exit is the further step, and gives no range. By our own criterion the inhibitor stays where a lone molecule takes the layer's form within 100 s at 100 Pa, and then can't return to the gas within a second. A form that loses an H to a metal, or an acidic one to a bare metallic nitride's N or a metal's adsorbed O (whose hop to the metal is assumed), stays instead unless it's over 0.2 eV uphill in free energy, with that H adsorbed or gone as H₂ at 0.1 Pa, and always where we lack the H's energy. The layer is then taken to be complete, unless heat removes one of its molecules, or takes one over the top of a scission on a metal (other than a β hydrogen's), within a second, which may only thin it, and the precursor then has no rate. Nor has it where a form that wouldn't last crosses such a top, or loses one of two fragments other than H, sooner than it returns to the gas. Otherwise, where no form stays the surface is taken to be clean, though a few molecules may still break there, and where only another form does, whose layer wasn't calculated, the precursor has no rate. A layer is full by our own cut-off on what a further molecule gains, and a missing molecule's site is as it was before the inhibitor came. Further bonds, cross-links and reactions of a molecule's leftover ligands are left out, and only a few sorts of loss were searched. A form that has given off a by-product is assumed not to return, though on a hydroxylated oxide it might, by taking a neighbouring OH's proton.", "the_inhibitor's_fate": {"TiN(100)": {"r²SCAN+rVV10": ["stays", "stays", "thins or decomposes"], "rev-vdW-DF2": ["stays", "stays", "thins or decomposes"], "optB88-vdW": ["stays", "thins or decomposes", "thins or decomposes"]}, "Al₂O₃": {"r²SCAN+rVV10": ["is thinned by heat", "is thinned by heat", "is thinned by heat"], "rev-vdW-DF2": ["is thinned by heat", "is thinned by heat", "is thinned by heat"], "optB88-vdW": ["is thinned by heat", "is thinned by heat", "is thinned by heat"], "HSE06-D3(BJ)": ["is thinned by heat", "is thinned by heat", "is thinned by heat"], "ωB97M-V": ["is thinned by heat", "is thinned by heat", "is thinned by heat"]}}, "at_400_C": {"the inhibitor": "By r²SCAN+rVV10, on TiN(100) the inhibitor stays, and on Al₂O₃ it is thinned by heat. On TiN(100) the layer's form lasts only if the H that it loses is carried off. On TiN(100) heat breaks up a better-held molecule of the layer in very roughly 10^1 s (C₂H₅O* → C₂H₅* + O*, +0.7 eV), though its fragments may rejoin. What that leaves can differ from the calculated gap. On Al₂O₃ heat removes a better-held molecule of the layer in about 10^-11 s (C₂H₅O* + H* → EtOH, +0.9 eV), but that uses up the acidic H, and so only thins it. What that leaves can differ from the calculated gap. By optB88-vdW, on TiN(100) it thins or decomposes."}}}